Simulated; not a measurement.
{"material": "amorphous Mg₁O₀.₈₆N₀.₁ on Si", "family": "amorphous insulators on silicon, germanium and other cubic channels", "design": {"channel": "Si", "host": "Mg", "guest": null, "share": 0.3, "nitrogen": 0.1}, "what": "one periodic stack of amorphous Mg₁O₀.₈₆N₀.₁ and Si(001), with two interfaces", "formula": "Mg76N8O80Si88", "method": "A stack is periodic, with two abrupt interfaces on Si(001), and has no native oxide, interlayer, hydrogen or fixed charge. The insulator has just enough extra anions to take the electrons of the faces' cut bonds. The insulator was melted and quenched between the faces by the learned potential PET-MAD, with every mass set to 25 u, under restraints that keep the channel whole, its back bonds free of anions, the anions apart and the film unpolarised. Then r²SCAN relaxed it for up to about eight steps at one k-point, with the channel's inner planes held, and lined up the two sides by the potentials at their atoms. The insulator's edges are medians over 6 cells of the glass alone, which PET-MAD quenched and r²SCAN relaxed. They are from PBE0 with 1/ε∞ of exact exchange, in one snapshot of PET-MAD's zero-point and 300 K vibrations. The channel's edges are HSE06's at r²SCAN's lattice, with the valence edge raised as spin–orbit coupling raises r²SCAN's. The code is our DFT code, but for the channel's lattice and spin–orbit shift and the glass's ε∞, which are VASP's.", "check_against_measurements": {"summary": "This method failed its check, against internal photoemission from one group on 12 channels and photoemission from seven groups on silicon. Between channels, a change in the insulator's conduction edge over the channel's valence edge was 0.68 eV off (root mean square), where 0.5 was allowed and predicting no change gives 0.70. A change of insulator was 0.69 eV off for electrons, against 0.64, and 0.87 for holes, against 0.92. Without silica, both were about twice as far off as predicting no change. Against internal photoemission, the conduction edges of insulators other than silica lay 0.5 eV too low on silicon, on average, and 0.5 eV too high on germanium. Barriers for holes were 0.7 eV too high on average, and Al₂O₃'s and HfO₂'s on silicon 0.9 to 2.3 eV too high. Nine of the alloy channels weren't compared, SiGe among them. The channel's gap, which the barrier for electrons subtracts, is unchecked, as are the density, the permittivity and the bonds.", "properties": {}}, "caveats": ["The potential feels no long-range field, and it sets where the ions near the interface end up, and so the interface's dipole. Melting eight pairs again in r²SCAN moved their mean barriers by up to 0.7 eV, and the standard errors leave that out.", "A stack has a gap if r²SCAN gives it over 0.3 eV at its one k-point. The others are averaged in, and the mean is unsound if they are the majority.", "By our own rule, a cell is partly crystallised if its cations' strongest Bragg peak is over half a perfect crystal's. Glassy ones have 0.15 to 0.4 of it, and some lie between.", "The hybrid's gaps of these glasses can miss those of real films by about 2 eV either way. Silica's is 9.9 eV against a measured 8.9 (Afanas'ev and Stesmans, 2000)."], "against_photoemission": "This very pair wasn't compared. In the check's MgO on Si, the insulator's conduction edge over the channel's valence edge is 0.80 eV below one group's measured value, and the barrier for holes is 0.31 eV above what follows from that group's gap of the insulator. Nitrogen moves the valence edge, and this design may miss by another amount.", "this_stack": {"electron_barrier_ev": 0.651, "hole_barrier_ev": 2.417, "r2scan_gap_at_one_k_point_ev": 0.901}, "mean_of_all_stacks": {"electron_barrier_ev": 0.842, "hole_barrier_ev": 2.226, "percent_with_a_gap": 100.0}, "partly_crystallised": false, "strongest_bragg_peak_of_the_cations": 0.195, "mean_atom_of_the_channel_faces": {"bonds_to_insulator_anions": 2.0, "bonds_to_insulator_cations": 0.25, "bonds_along_the_face": 0.0, "share_with_under_four_bonds": 0.0}, "largest_force_left_ev_angstrom": 0.094, "quench_ps": 14.4, "structure_from_learned_potential": {"lattice_angstrom": [[10.88, 0.0, 0.0], [0.0, 10.88, 0.0], [0.0, 0.0, 32.091]], "sites_fractional": [["Si", 0.9827, 0.971, 0.4263], ["Si", 0.2648, 0.2851, 0.4237], ["Si", 0.0318, 0.524, 0.4281], ["Si", 0.2312, 0.7203, 0.4291], ["Si", 0.5067, 0.0354, 0.4225], ["Si", 0.7259, 0.2286, 0.4251], ["Si", 0.4783, 0.4899, 0.4294], ["Si", 0.76, 0.7827, 0.426], ["Si", 0.1238, 0.3859, 0.3811], ["Si", 0.3684, 0.1386, 0.3796], ["Si", 0.1275, 0.8687, 0.3835], ["Si", 0.3709, 0.6218, 0.3831], ["Si", 0.6221, 0.3796, 0.3849], ["Si", 0.8782, 0.1233, 0.385], ["Si", 0.616, 0.8815, 0.3827], ["Si", 0.8719, 0.6258, 0.3874], ["Si", 0.9989, 0.2508, 0.341], ["Si", 0.2479, 0.9993, 0.3401], ["Si", 0.998, 0.7467, 0.3411], ["Si", 0.2517, 0.5019, 0.3381], ["Si", 0.5027, 0.2567, 0.3389], ["Si", 0.7507, 0.002, 0.3403], ["Si", 0.4963, 0.7495, 0.3407], ["Si", 0.7508, 0.5016, 0.3419], ["Si", 0.125, 0.125, 0.2966], ["Si", 0.375, 0.375, 0.2966], ["Si", 0.125, 0.625, 0.2966], ["Si", 0.375, 0.875, 0.2966], ["Si", 0.625, 0.125, 0.2966], ["Si", 0.875, 0.375, 0.2966], ["Si", 0.625, 0.625, 0.2966], ["Si", 0.875, 0.875, 0.2966], ["Si", 0.0, 0.0, 0.2543], ["Si", 0.25, 0.25, 0.2543], ["Si", 0.0, 0.5, 0.2543], ["Si", 0.25, 0.75, 0.2543], ["Si", 0.5, 0.0, 0.2543], ["Si", 0.75, 0.25, 0.2543], ["Si", 0.5, 0.5, 0.2543], ["Si", 0.75, 0.75, 0.2543], ["Si", 0.125, 0.375, 0.2119], ["Si", 0.375, 0.125, 0.2119], ["Si", 0.125, 0.875, 0.2119], ["Si", 0.375, 0.625, 0.2119], ["Si", 0.625, 0.375, 0.2119], ["Si", 0.875, 0.125, 0.2119], ["Si", 0.625, 0.875, 0.2119], ["Si", 0.875, 0.625, 0.2119], ["Si", 0.0, 0.25, 0.1695], ["Si", 0.25, 0.0, 0.1695], ["Si", 0.0, 0.75, 0.1695], ["Si", 0.25, 0.5, 0.1695], ["Si", 0.5, 0.25, 0.1695], ["Si", 0.75, 0.0, 0.1695], ["Si", 0.5, 0.75, 0.1695], ["Si", 0.75, 0.5, 0.1695], ["Si", 0.125, 0.125, 0.1271], ["Si", 0.375, 0.375, 0.1271], ["Si", 0.125, 0.625, 0.1271], ["Si", 0.375, 0.875, 0.1271], ["Si", 0.625, 0.125, 0.1271], ["Si", 0.875, 0.375, 0.1271], ["Si", 0.625, 0.625, 0.1271], ["Si", 0.875, 0.875, 0.1271], ["Si", 0.0027, 0.9999, 0.0832], ["Si", 0.2521, 0.2482, 0.0836], ["Si", 0.9961, 0.5047, 0.0845], ["Si", 0.243, 0.7586, 0.0859], ["Si", 0.4998, 0.0027, 0.0843], ["Si", 0.7486, 0.2525, 0.0854], ["Si", 0.5006, 0.5007, 0.0844], ["Si", 0.7503, 0.7497, 0.0837], ["Si", 0.1258, 0.3783, 0.0442], ["Si", 0.3805, 0.1286, 0.0391], ["Si", 0.1308, 0.8835, 0.0378], ["Si", 0.3738, 0.6367, 0.047], ["Si", 0.6325, 0.3826, 0.0414], ["Si", 0.8756, 0.1284, 0.0437], ["Si", 0.6292, 0.8796, 0.0425], ["Si", 0.8736, 0.6299, 0.0389], ["Si", 0.9803, 0.2742, 0.0036], ["Si", 0.2847, 0.9833, 0.9941], ["Si", 0.0199, 0.7376, 0.9978], ["Si", 0.2328, 0.5288, 0.0067], ["Si", 0.5317, 0.2381, 0.9999], ["Si", 0.7392, 0.0197, 0.0002], ["Si", 0.4861, 0.7688, 0.0038], ["Si", 0.7715, 0.4844, 0.9949], ["O", 0.2895, 0.8647, 0.7612], ["O", 0.7464, 0.2584, 0.9002], ["Mg", 0.0968, 0.136, 0.5095], ["N", 0.1047, 0.4599, 0.6494], ["O", 0.8504, 0.5433, 0.617], ["O", 0.5466, 0.0464, 0.8859], ["Mg", 0.7311, 0.6354, 0.6494], ["O", 0.2105, 0.2249, 0.6053], ["O", 0.5139, 0.8481, 0.8094], ["O", 0.5919, 0.5282, 0.564], ["O", 0.0339, 0.2844, 0.5346], ["Mg", 0.2138, 0.8727, 0.705], ["Mg", 0.891, 0.1374, 0.8278], ["O", 0.7739, 0.6823, 0.7053], ["O", 0.543, 0.0852, 0.7788], ["Mg", 0.3271, 0.494, 0.7623], ["Mg", 0.0354, 0.4637, 0.7734], ["Mg", 0.1284, 0.7607, 0.772], ["Mg", 0.3911, 0.9637, 0.6444], ["Mg", 0.495, 0.4762, 0.6121], ["Mg", 0.396, 0.9629, 0.9055], ["O", 0.9161, 0.0106, 0.6855], ["Mg", 0.9807, 0.6191, 0.5056], ["Mg", 0.1515, 0.1651, 0.9225], ["O", 0.9981, 0.4481, 0.471], ["Mg", 0.5896, 0.088, 0.7211], ["Mg", 0.0681, 0.2914, 0.6832], ["Mg", 0.133, 0.8102, 0.875], ["O", 0.4423, 0.6216, 0.7281], ["Mg", 0.1695, 0.224, 0.7759], ["Mg", 0.0343, 0.0436, 0.7321], ["O", 0.0985, 0.5649, 0.549], ["Mg", 0.1502, 0.5838, 0.6924], ["O", 0.4229, 0.0113, 0.4649], ["O", 0.9988, 0.4692, 0.8963], ["O", 0.6311, 0.1248, 0.9883], ["O", 0.075, 0.7155, 0.8272], ["Mg", 0.5043, 0.5118, 0.8442], ["O", 0.7156, 0.0199, 0.5326], ["O", 0.7247, 0.5201, 0.949], ["Mg", 0.3312, 0.2207, 0.6872], ["N", 0.4392, 0.3155, 0.6351], ["O", 0.7524, 0.0009, 0.8325], ["Mg", 0.8698, 0.5738, 0.863], ["O", 0.4924, 0.8194, 0.6445], ["O", 0.7798, 0.9871, 0.9527], ["O", 0.9266, 0.26, 0.6432], ["Mg", 0.3726, 0.1647, 0.4935], ["Mg", 0.6559, 0.8914, 0.6584], ["O", 0.0255, 0.1917, 0.8734], ["O", 0.8281, 0.5264, 0.5258], ["N", 0.5132, 0.5544, 0.4759], ["O", 0.6857, 0.7515, 0.4719], ["Mg", 0.6307, 0.1584, 0.8333], ["Mg", 0.1961, 0.053, 0.591], ["O", 0.684, 0.9382, 0.7171], ["Mg", 0.8754, 0.8538, 0.8336], ["O", 0.3147, 0.7887, 0.4665], ["O", 0.3728, 0.6151, 0.608], ["Mg", 0.7549, 0.4439, 0.574], ["O", 0.0273, 0.2208, 0.9597], ["O", 0.7677, 0.274, 0.4711], ["O", 0.6896, 0.5281, 0.8626], ["Mg", 0.6777, 0.5875, 0.5028], ["O", 0.775, 0.271, 0.5578], ["Mg", 0.636, 0.401, 0.9076], ["Mg", 0.382, 0.7713, 0.8488], ["O", 0.3863, 0.8718, 0.9833], ["O", 0.2452, 0.7207, 0.6762], ["Mg", 0.9127, 0.4335, 0.662], ["O", 0.2292, 0.8074, 0.5621], ["Mg", 0.3838, 0.2262, 0.579], ["Mg", 0.6437, 0.6573, 0.9133], ["O", 0.2812, 0.5017, 0.9597], ["Mg", 0.3845, 0.9886, 0.7982], ["Mg", 0.2696, 0.6199, 0.5546], ["O", 0.4349, 0.0419, 0.5904], ["O", 0.6936, 0.0517, 0.6238], ["O", 0.0479, 0.8605, 0.7295], ["O", 0.0009, 0.9311, 0.8718], ["O", 0.3079, 0.4304, 0.5505], ["O", 0.9128, 0.7778, 0.53], ["Mg", 0.7149, 0.4112, 0.8151], ["Mg", 0.1178, 0.5727, 0.928], ["O", 0.4804, 0.509, 0.9044], ["Mg", 0.5317, 0.7111, 0.5899], ["O", 0.3742, 0.6182, 0.8142], ["Mg", 0.2053, 0.7748, 0.6214], ["Mg", 0.8227, 0.0973, 0.5744], ["O", 0.9933, 0.7692, 0.9495], ["O", 0.9484, 0.3821, 0.7219], ["Mg", 0.6016, 0.9549, 0.5736], ["Mg", 0.4144, 0.6697, 0.6686], ["O", 0.2511, 0.2959, 0.8974], ["Mg", 0.7963, 0.8863, 0.5014], ["Mg", 0.5389, 0.3713, 0.6904], ["Mg", 0.7851, 0.3226, 0.7431], ["O", 0.5348, 0.6835, 0.9673], ["N", 0.1871, 0.3957, 0.809], ["O", 0.7767, 0.7716, 0.8834], ["Mg", 0.2523, 0.4015, 0.614], ["N", 0.0078, 0.0371, 0.5802], ["Mg", 0.8842, 0.3537, 0.5081], ["Mg", 0.4562, 0.2437, 0.7786], ["Mg", 0.3758, 0.382, 0.9286], ["O", 0.4008, 0.3389, 0.7304], ["O", 0.4908, 0.2493, 0.5274], ["N", 0.863, 0.8874, 0.443], ["O", 0.4522, 0.085, 0.6824], ["Mg", 0.8093, 0.14, 0.6654], ["O", 0.069, 0.0101, 0.4672], ["O", 0.2561, 0.0525, 0.5268], ["O", 0.166, 0.1773, 0.7147], ["Mg", 0.4935, 0.7497, 0.481], ["Mg", 0.4689, 0.4313, 0.5218], ["Mg", 0.3933, 0.649, 0.927], ["Mg", 0.0324, 0.5707, 0.6047], ["O", 0.2354, 0.6662, 0.8927], ["Mg", 0.1009, 0.3514, 0.8625], ["Mg", 0.6628, 0.1914, 0.5144], ["O", 0.8909, 0.5143, 0.8058], ["Mg", 0.1997, 0.5814, 0.8331], ["Mg", 0.9131, 0.3009, 0.916], ["O", 0.2081, 0.949, 0.6446], ["O", 0.1178, 0.6203, 0.9905], ["N", 0.5179, 0.33, 0.8306], ["Mg", 0.5529, 0.1631, 0.6369], ["O", 0.2746, 0.9241, 0.8576], ["O", 0.3791, 0.3746, 0.4406], ["O", 0.677, 0.2369, 0.6967], ["Mg", 0.6231, 0.8886, 0.8651], ["Mg", 0.812, 0.6224, 0.7659], ["O", 0.1588, 0.5869, 0.7515], ["Mg", 0.8543, 0.7217, 0.583], ["O", 0.0345, 0.0995, 0.79], ["Mg", 0.0092, 0.9435, 0.6384], ["Mg", 0.8549, 0.8521, 0.7222], ["Mg", 0.659, 0.1227, 0.9246], ["O", 0.8087, 0.7983, 0.7806], ["Mg", 0.0288, 0.2338, 0.5928], ["Mg", 0.6658, 0.9242, 0.7808], ["O", 0.0173, 0.763, 0.613], ["Mg", 0.2442, 0.9568, 0.4668], ["O", 0.3016, 0.1473, 0.8072], ["O", 0.6155, 0.1286, 0.4411], ["O", 0.5079, 0.2886, 0.9531], ["O", 0.5099, 0.8172, 0.541], ["Mg", 0.6145, 0.5958, 0.7205], ["Mg", 0.42, 0.7446, 0.7689], ["Mg", 0.3355, 0.2893, 0.8441], ["O", 0.2184, 0.2374, 0.4701], ["O", 0.7053, 0.7743, 0.6102], ["O", 0.2592, 0.0344, 0.9468], ["O", 0.5828, 0.5385, 0.6626], ["Mg", 0.1259, 0.0438, 0.8403], ["O", 0.8772, 0.3752, 0.9859], ["O", 0.7755, 0.248, 0.7995], ["Mg", 0.3631, 0.9168, 0.5453], ["N", 0.1192, 0.6357, 0.4512], ["Mg", 0.051, 0.8619, 0.5551], ["Mg", 0.1475, 0.411, 0.516], ["O", 0.4889, 0.7878, 0.8957], ["O", 0.6878, 0.4761, 0.7556], ["Mg", 0.8859, 0.8803, 0.9182]]}, "structure_after_r2scan": {"lattice_angstrom": [[10.88, 0.0, 0.0], [0.0, 10.88, 0.0], [0.0, 0.0, 32.091]], "sites_fractional": [["Si", 0.9826, 0.9699, 0.4242], ["Si", 0.2685, 0.2803, 0.4225], ["Si", 0.0343, 0.5186, 0.4266], ["Si", 0.2326, 0.718, 0.428], ["Si", 0.5103, 0.0312, 0.4202], ["Si", 0.727, 0.2275, 0.4234], ["Si", 0.4801, 0.487, 0.4276], ["Si", 0.7622, 0.7787, 0.4248], ["Si", 0.126, 0.381, 0.3803], ["Si", 0.3703, 0.1346, 0.3786], ["Si", 0.1281, 0.8666, 0.3827], ["Si", 0.3721, 0.6204, 0.3825], ["Si", 0.6236, 0.3787, 0.384], ["Si", 0.8789, 0.1227, 0.3842], ["Si", 0.6184, 0.8774, 0.3818], ["Si", 0.8729, 0.6213, 0.3874], ["Si", 0.9987, 0.2496, 0.3401], ["Si", 0.2471, 0.9978, 0.3394], ["Si", 0.9973, 0.7442, 0.3407], ["Si", 0.2518, 0.5005, 0.3377], ["Si", 0.5028, 0.256, 0.3383], ["Si", 0.7508, 0.0014, 0.3398], ["Si", 0.4964, 0.7487, 0.3398], ["Si", 0.7512, 0.5011, 0.341], ["Si", 0.125, 0.125, 0.2966], ["Si", 0.375, 0.375, 0.2966], ["Si", 0.125, 0.625, 0.2966], ["Si", 0.375, 0.875, 0.2966], ["Si", 0.625, 0.125, 0.2966], ["Si", 0.875, 0.375, 0.2966], ["Si", 0.625, 0.625, 0.2966], ["Si", 0.875, 0.875, 0.2966], ["Si", 0.0, 0.0, 0.2543], ["Si", 0.25, 0.25, 0.2543], ["Si", 0.0, 0.5, 0.2543], ["Si", 0.25, 0.75, 0.2543], ["Si", 0.5, 0.0, 0.2543], ["Si", 0.75, 0.25, 0.2543], ["Si", 0.5, 0.5, 0.2543], ["Si", 0.75, 0.75, 0.2543], ["Si", 0.125, 0.375, 0.2119], ["Si", 0.375, 0.125, 0.2119], ["Si", 0.125, 0.875, 0.2119], ["Si", 0.375, 0.625, 0.2119], ["Si", 0.625, 0.375, 0.2119], ["Si", 0.875, 0.125, 0.2119], ["Si", 0.625, 0.875, 0.2119], ["Si", 0.875, 0.625, 0.2119], ["Si", 0.0, 0.25, 0.1695], ["Si", 0.25, 0.0, 0.1695], ["Si", 0.0, 0.75, 0.1695], ["Si", 0.25, 0.5, 0.1695], ["Si", 0.5, 0.25, 0.1695], ["Si", 0.75, 0.0, 0.1695], ["Si", 0.5, 0.75, 0.1695], ["Si", 0.75, 0.5, 0.1695], ["Si", 0.125, 0.125, 0.1271], ["Si", 0.375, 0.375, 0.1271], ["Si", 0.125, 0.625, 0.1271], ["Si", 0.375, 0.875, 0.1271], ["Si", 0.625, 0.125, 0.1271], ["Si", 0.875, 0.375, 0.1271], ["Si", 0.625, 0.625, 0.1271], ["Si", 0.875, 0.875, 0.1271], ["Si", 0.0044, 0.9977, 0.083], ["Si", 0.2535, 0.2453, 0.0836], ["Si", 0.9972, 0.5026, 0.0842], ["Si", 0.2449, 0.7554, 0.0855], ["Si", 0.5013, 0.0001, 0.0839], ["Si", 0.7498, 0.2503, 0.0851], ["Si", 0.502, 0.4985, 0.0841], ["Si", 0.7519, 0.747, 0.0836], ["Si", 0.1254, 0.373, 0.0441], ["Si", 0.3797, 0.1236, 0.0384], ["Si", 0.1305, 0.8777, 0.0368], ["Si", 0.3737, 0.6316, 0.0462], ["Si", 0.6313, 0.3774, 0.0405], ["Si", 0.8761, 0.1243, 0.0432], ["Si", 0.6292, 0.8741, 0.042], ["Si", 0.8727, 0.625, 0.0379], ["Si", 0.9808, 0.2692, 0.0028], ["Si", 0.2858, 0.975, 0.9936], ["Si", 0.0207, 0.7302, 0.9966], ["Si", 0.2323, 0.5217, 0.0064], ["Si", 0.5325, 0.2301, 0.9991], ["Si", 0.7402, 0.0138, 0.9999], ["Si", 0.487, 0.7617, 0.0028], ["Si", 0.7714, 0.4769, 0.9941], ["O", 0.2874, 0.845, 0.7608], ["O", 0.745, 0.2456, 0.8995], ["Mg", 0.1008, 0.1278, 0.5082], ["N", 0.1084, 0.4419, 0.6473], ["O", 0.8545, 0.5274, 0.6151], ["O", 0.5447, 0.0306, 0.885], ["Mg", 0.7371, 0.6206, 0.648], ["O", 0.2178, 0.2095, 0.6023], ["O", 0.5115, 0.828, 0.8085], ["O", 0.5955, 0.5166, 0.5622], ["O", 0.038, 0.2755, 0.5336], ["Mg", 0.2148, 0.853, 0.7043], ["Mg", 0.8882, 0.119, 0.8266], ["O", 0.7822, 0.663, 0.7039], ["O", 0.5393, 0.0654, 0.7775], ["Mg", 0.3231, 0.4746, 0.7626], ["Mg", 0.0357, 0.4447, 0.7721], ["Mg", 0.125, 0.7424, 0.7715], ["Mg", 0.3947, 0.9513, 0.6426], ["Mg", 0.4995, 0.4642, 0.6106], ["Mg", 0.3952, 0.9446, 0.906], ["O", 0.917, 0.9936, 0.6841], ["Mg", 0.9858, 0.6115, 0.5039], ["Mg", 0.1497, 0.1517, 0.922], ["O", 0.0045, 0.4406, 0.4695], ["Mg", 0.5904, 0.0686, 0.7206], ["Mg", 0.0694, 0.2751, 0.6821], ["Mg", 0.1281, 0.7941, 0.8749], ["O", 0.4445, 0.6042, 0.7268], ["Mg", 0.1682, 0.2058, 0.775], ["Mg", 0.0349, 0.0257, 0.7309], ["O", 0.1028, 0.5558, 0.5473], ["Mg", 0.1515, 0.5665, 0.6908], ["O", 0.4266, 0.0046, 0.4623], ["O", 0.9996, 0.4535, 0.8946], ["O", 0.6318, 0.1174, 0.9872], ["O", 0.0724, 0.6976, 0.8268], ["Mg", 0.5005, 0.4944, 0.8436], ["O", 0.7187, 0.0121, 0.5309], ["O", 0.7233, 0.5102, 0.9479], ["Mg", 0.3323, 0.2046, 0.6857], ["N", 0.4437, 0.3037, 0.6342], ["O", 0.749, 0.983, 0.8303], ["Mg", 0.8684, 0.5501, 0.8611], ["O", 0.4954, 0.8066, 0.6434], ["O", 0.7807, 0.9783, 0.9524], ["O", 0.9296, 0.2426, 0.6414], ["Mg", 0.3752, 0.1539, 0.493], ["Mg", 0.6595, 0.8778, 0.6562], ["O", 0.0237, 0.175, 0.8724], ["O", 0.8323, 0.5197, 0.5245], ["N", 0.5162, 0.5474, 0.4747], ["O", 0.6895, 0.745, 0.4705], ["Mg", 0.6269, 0.1392, 0.8311], ["Mg", 0.2032, 0.0369, 0.5889], ["O", 0.6849, 0.919, 0.7157], ["Mg", 0.8706, 0.835, 0.833], ["O", 0.3156, 0.7835, 0.4662], ["O", 0.378, 0.6033, 0.6064], ["Mg", 0.758, 0.4332, 0.5718], ["O", 0.0286, 0.214, 0.959], ["O", 0.7687, 0.2719, 0.4696], ["O", 0.687, 0.511, 0.8609], ["Mg", 0.681, 0.5801, 0.5015], ["O", 0.7794, 0.2613, 0.5562], ["Mg", 0.6344, 0.3881, 0.9084], ["Mg", 0.3767, 0.7524, 0.8491], ["O", 0.3902, 0.8667, 0.9811], ["O", 0.2469, 0.7028, 0.6748], ["Mg", 0.9155, 0.4163, 0.6599], ["O", 0.2321, 0.7952, 0.5616], ["Mg", 0.3939, 0.2093, 0.5792], ["Mg", 0.6415, 0.6452, 0.9121], ["O", 0.2796, 0.4891, 0.9593], ["Mg", 0.3824, 0.9687, 0.7984], ["Mg", 0.2745, 0.6086, 0.5535], ["O", 0.4296, 0.0235, 0.5871], ["O", 0.694, 0.0401, 0.622], ["O", 0.0475, 0.8424, 0.7284], ["O", 0.9964, 0.9154, 0.8698], ["O", 0.3118, 0.4215, 0.5485], ["O", 0.9165, 0.7693, 0.5283], ["Mg", 0.7043, 0.3897, 0.8136], ["Mg", 0.1159, 0.5576, 0.9276], ["O", 0.477, 0.4936, 0.9033], ["Mg", 0.536, 0.7011, 0.5889], ["O", 0.3692, 0.5998, 0.8135], ["Mg", 0.2078, 0.7609, 0.6206], ["Mg", 0.8271, 0.0876, 0.5732], ["O", 0.9947, 0.7596, 0.9477], ["O", 0.9486, 0.3645, 0.7201], ["Mg", 0.6001, 0.9499, 0.5709], ["Mg", 0.4172, 0.6557, 0.6673], ["O", 0.2502, 0.2807, 0.896], ["Mg", 0.8007, 0.8789, 0.5001], ["Mg", 0.5362, 0.3649, 0.6913], ["Mg", 0.786, 0.3072, 0.7418], ["O", 0.5346, 0.6747, 0.9663], ["N", 0.187, 0.3775, 0.8075], ["O", 0.7708, 0.7606, 0.883], ["Mg", 0.2576, 0.3859, 0.612], ["N", 0.0122, 0.0245, 0.579], ["Mg", 0.89, 0.3468, 0.5064], ["Mg", 0.4514, 0.2235, 0.7768], ["Mg", 0.3721, 0.3676, 0.9283], ["O", 0.3966, 0.3226, 0.7293], ["O", 0.4951, 0.2377, 0.5264], ["N", 0.8643, 0.8846, 0.4411], ["O", 0.4552, 0.071, 0.681], ["Mg", 0.8131, 0.124, 0.6642], ["O", 0.0702, 0.0098, 0.4642], ["O", 0.2573, 0.0381, 0.5233], ["O", 0.1667, 0.1601, 0.7133], ["Mg", 0.496, 0.7408, 0.4795], ["Mg", 0.4723, 0.421, 0.5202], ["Mg", 0.3919, 0.633, 0.9271], ["Mg", 0.0368, 0.5559, 0.6031], ["O", 0.2341, 0.6506, 0.8918], ["Mg", 0.1003, 0.3335, 0.8613], ["Mg", 0.6679, 0.184, 0.513], ["O", 0.8906, 0.492, 0.804], ["Mg", 0.1959, 0.5638, 0.8335], ["Mg", 0.912, 0.2866, 0.9153], ["O", 0.2108, 0.934, 0.6441], ["O", 0.1181, 0.6125, 0.9893], ["N", 0.5154, 0.3138, 0.8274], ["Mg", 0.5649, 0.1603, 0.641], ["O", 0.2721, 0.9069, 0.8573], ["O", 0.3813, 0.3723, 0.4379], ["O", 0.6757, 0.2203, 0.6942], ["Mg", 0.6197, 0.8722, 0.8642], ["Mg", 0.8138, 0.6017, 0.7648], ["O", 0.1555, 0.5694, 0.7498], ["Mg", 0.8576, 0.7064, 0.5806], ["O", 0.0331, 0.0823, 0.7887], ["Mg", 0.0132, 0.9305, 0.637], ["Mg", 0.8559, 0.8325, 0.7215], ["Mg", 0.6571, 0.1095, 0.9235], ["O", 0.8066, 0.777, 0.7798], ["Mg", 0.0356, 0.2196, 0.5915], ["Mg", 0.6633, 0.9025, 0.7797], ["O", 0.0199, 0.7483, 0.6115], ["Mg", 0.245, 0.9519, 0.464], ["O", 0.3002, 0.1287, 0.8059], ["O", 0.6173, 0.1266, 0.4383], ["O", 0.5079, 0.2778, 0.9518], ["O", 0.5139, 0.806, 0.5393], ["Mg", 0.618, 0.5859, 0.719], ["Mg", 0.4165, 0.7236, 0.7688], ["Mg", 0.3355, 0.2709, 0.843], ["O", 0.2242, 0.2335, 0.4694], ["O", 0.7105, 0.7591, 0.6092], ["O", 0.2571, 0.023, 0.946], ["O", 0.5866, 0.5277, 0.6611], ["Mg", 0.1234, 0.0266, 0.8396], ["O", 0.8783, 0.3696, 0.9842], ["O", 0.7726, 0.229, 0.7973], ["Mg", 0.3632, 0.9007, 0.5418], ["N", 0.1193, 0.6327, 0.4487], ["Mg", 0.0543, 0.8493, 0.5545], ["Mg", 0.1523, 0.4005, 0.5142], ["O", 0.4866, 0.7713, 0.8947], ["O", 0.686, 0.4588, 0.7527], ["Mg", 0.8825, 0.8681, 0.9174]]}, "definitions": "The barrier for holes is the channel's valence edge less the insulator's, and that for electrons is the insulator's conduction edge less the channel's. By our own rule, the glass's valence edge passes over one filled level for every 20 anions, which in oxides usually puts it 0.2 to 0.7 eV under the highest, and with nitrogen can put it further. Its conduction edge passes over up to as many empty levels that are spread over fewer than ten atoms.", "run_times": ["r²SCAN and HSE06 on the channel's crystal in our DFT code (8 atoms): 26 s on 16 vCPUs (Intel Xeon).", "melt, quench and vibrations of the glass with PET-MAD, 6 runs (133 atoms): 2,557 to 3,021 s each on 4 vCPUs (AMD EPYC).", "r²SCAN relaxation of the glass in our DFT code, 6 runs (133 atoms): 213 to 528 s each on 16 vCPUs (AMD EPYC).", "levels of the glass in our DFT code, once with HSE06 and twice with dielectric-dependent PBE0, 6 runs (133 atoms): 305 to 602 s each on 16 vCPUs (AMD EPYC).", "melt and quench of the insulator on the channel with PET-MAD, 10 runs (252 atoms): 583 to 1,284 s each on 16 vCPUs (AMD EPYC, Intel Xeon).", "r²SCAN relaxation of the stack in our DFT code, 10 runs (252 atoms): 87 to 250 s each on 16 vCPUs (AMD EPYC, Intel Xeon)."]}